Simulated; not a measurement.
{"formula": "LaCo2B2", "space_group": "I4/mmm", "property": "optical response and colour of a metal", "method": {"name": "r²SCAN", "program": "dft", "known_error": "In our tests on 21 metals, its reflectance near 633 nm missed the measured one by 4 percentage points in the median, but by 19 to 28 in copper, TiN and AuAl₂, and in an earlier test by 38 in VN."}, "notes": ["The spectrum is that of independent particles, without local fields or spin–orbit coupling. The free electrons' damping isn't calculated, but taken as 0.1 eV. The transitions between bands are smeared by 0.1 eV, and their lifetimes, which would smooth peaks and dips, are left out.", "A reflectance is a flat surface's at normal incidence, and the colour is that of its mirror reflection in daylight. They and ε are means over polarisations. The film is free-standing and has that mean ε, and the sunlight is AM1.5G. The sphere is far smaller than the wavelength, and a value for a range is a mean over photon energy. The dip is the lowest clear local minimum from 390 to 750 nm, and its place is only rough.", "r²SCAN misplaces the f levels of La, so the transitions from or to them are unreliable.", "The lowest plasmon is taken as the first energy at which ε₁ rises through zero with an ε₂ under 2, or under 5 if that zero is sharp. The strongest peak of energy loss can lie far higher. Over 8 eV ε₁ often grazes zero, so the plasmon can be many eV wide, and another zero could have counted. Its energy hasn't been tested against measurement."], "caution": "The crystal's structure or ground state is in some doubt; see the notes after the results.", "values": {"unscreened_plasma_energy_of_free_electrons_eV": 3.83, "least_unscreened_plasma_energy_over_polarisations_eV": 3.58, "polarisation_of_plasmon_and_onset": "along c", "lowest_plasmon_eV": 13.95, "interband_onset_eV": null, "reflectance_percent": {"450 nm": 42, "550 nm": 48, "633 nm": 50, "650 nm": 51}, "permittivity_at_633_nm": {"ε1": 2.7, "ε2": 18}, "dip_in_reflectance": {"wavelength_nm": 410, "reflectance_percent": 38}, "interband_ε2": {"0.5 eV": 19, "0.75 eV": 21, "1 eV": 26, "1.25 eV": 23, "1.5 eV": 19, "2 eV": 18, "3 eV": 10, "5 eV": 6.6}, "colour_CIELAB": {"L*": 74, "a*": 1, "b*": 7, "C*": 7}, "sunlight_absorbed_by_an_opaque_piece_percent": 49, "daylight_through_a_10_nm_film_percent": 30, "width_of_hyperbolic_range_eV": 0.0, "absorption_of_a_small_sphere_in_water_um2_per_um3": {"400 to 700 nm": 18, "700 to 1350 nm": 6.0}, "mean_interband_ε2_from_800_to_2500_nm": 22}, "structure": {"cell": {"a": 3.58, "c": 10.29}, "sites": [["La", "2a", 0, 0, 0], ["Co", "4d", 0, 0.5, 0.25], ["B", "4e", 0, 0, 0.3306]], "relaxed_in": "r²SCAN", "starting_structure": "a calculated one from the Materials Project"}, "ground_state": {"method": "r²SCAN", "program": "dft", "energy_above_hull_meV_per_atom": 0, "magnetic_order": "none"}, "notes_on_the_results": {"notes": ["The free electrons' plasma energy is 3.83 eV (3.6 across c and 4.3 along c). The plasmon is given for light polarised along c, where the crystal conducts best. That polarisation's ε₁ first rises through zero at 0.83 eV, but with an ε₂ of 26 that is too damped to count as a plasmon. The lowest zero that is sharp, or has little loss, is the plasmon at 13.95 eV.", "Up to 8 eV, the mean ε₂ of the transitions between bands has local peaks of 26 at 1.0 eV and 13 at 3.5 eV. For light polarised along c, the ε₂ of the transitions between bands is already over 1 at 0.3 eV, the lowest energy that is looked at, so no onset is given. A clear window, in which it stays under 1 just above the plasmon, is looked for only where the plasmon lies under 5 eV.", "At 633 nm, by axis, ε is 5.2 + 22i across c and −2.2 + 9.7i along c. Depending on the polarisation, it reflects 52% across c and 47% along c, a contrast of 5 points.", "The absorption of a small sphere of it in water has no strong, clear peak between 0.5 and 5 eV, but rises to 72 μm² per μm³ by 5 eV. The sphere's plasmon needs ε₁ near −3.5 and a small ε₂.", "From 3.57 eV to 5.38 eV, ε₁ is negative for one polarisation and positive for another, and that is the widest of several such stretches. But to count as hyperbolic it has to be larger in size than ε₂ in both, and no such range is 0.05 eV wide. Within that stretch it comes nearest at 4.84 eV, where ε is −2.9 + 6.7i across c and 4.3 + 7.1i along c.", "The remaining notes are on the crystal's structure and ground state.", "Learned potentials relaxed some other structures of this formula and put them higher, and DFT didn't calculate them, so one may still be lower."]}, "run_times": {"this_property": ["r²SCAN single point with independent-particle optics (5 atoms, 864 k-points, 44 empty bands): 3.9 min on 4 vCPUs (Intel Xeon)."]}}